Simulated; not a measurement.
{"property": "migration barrier of a dopant or an impurity", "host": "ZnS", "host_structure": "zinc-blende", "guest": "Ru", "defect": "interstitial Ru", "charge": 2, "unpaired_electrons": 0, "choice_of_charge": "A rough first look in r²SCAN tried the charges +4, +3, +2, +1 and 0. This one was taken as the lowest of those over part of the gap. It needn't be the stable one at a given Fermi level.", "definition": "The highest point of the lowest path that was found on which the guest can travel without end in at least one direction, counted from the defect's lowest form (a form is a relaxed local minimum), at a fixed charge and spin. As for diffusion in equilibrium, the path needn't pass through that form, though a guest that starts there has to get out of it first. The guest may take a host atom's site while that atom stays beside it (within 3.3 Å for the lowest form, unless the path has a lower one, and about 4.7 Å on the way, or 0.3 Å more in the larger cell). It leaves out the energy to form the defect, and any trapping at others.", "method": "Plane-wave PAW DFT in our DFT code, on the host's r²SCAN lattice, with the supercell fixed and all atoms free. Forms were relaxed from many starts and joined by climbing-image elastic bands, in r²SCAN at 420 eV, in 64 sites with 2×2×2 k-points. The search then went on from its low forms and hops in 216 sites with one mean-value k-point. In all it took 236 relaxations and 153 bands in r²SCAN. r²SCAN's barrier is from single points on the deciding structures, at 520 eV with 2×2×2 k-points. HSE06's adds to each of those the change from r²SCAN to HSE06 in the 64-site cell, where both relaxed the forms and the bands. HSE06 had no search of its own. The barrier has no spin polarisation. Single points at 420 eV, with the searches' k-points, then tested the lowest form and the highest saddle against r²SCAN's triplet and, if that lay under 2.5 eV above, against a start with opposite spins. Warnings about magnetism can come from those. A charged cell has a uniform background, and no correction, which would nearly cancel in a barrier. There is no zero-point, thermal, spin–orbit or added dispersion term.", "known_errors": "Against measured barriers of interstitials, r²SCAN missed 13 in covalent semiconductors, mostly silicon, by 0.11 eV on average (at worst 0.75 too low); 5 of H, Li and He in TiO₂, SnO₂ and In₂O₃ by 0.42 eV on average (at worst 1.15 too low); and 10 loosely measured ones, most in nitrides, by 0.43 eV on average (at worst 1.15 too low). HSE06 did about as well. None was of a halogen or in HfO₂, ZrO₂ or Al₂O₃, and a measured barrier can include trapping or be along a harder direction. The search can miss a lower form or path. A second one, with other random starts and twice the effort, moved 3 of 97 barriers by over 0.1 eV. VASP, on the same structures, came within 0.02 eV of 18 r²SCAN barriers of closed-shell defects in hosts with a gap, on average, and 0.11 at worst.", "doubts": ["Some of these results are doubtful; see the notes after them."], "migration_barrier_eV": {"r2SCAN": 2.13, "HSE06": 2.46}, "r2SCAN_barrier_is_for_travel": "in all three dimensions", "directions": {"about": "These are r²SCAN's as relaxed, and those by extent count from form A. Directions and planes are in the conventional cell, and stand for their equivalents, which together may span more dimensions than one path does. All but the lowest had a lighter search, and so are upper bounds.", "r2SCAN_barriers_by_extent_of_travel_eV": {"in all three dimensions": 2.14}}, "path": {"about": "Structures and energies here are r²SCAN's as relaxed, before the final single points, and energies count from form A. A letter stands for all of a form's copies by symmetry, and a hop may be taken either way. Up to five of the lowest forms are listed, with those on the path. Other atoms than those named may lie well off their sites.", "forms": {"A": {"r2SCAN_energy_eV": 0.0, "is": "Ru between the sites. Nearest to the guest are 6 S at 2.58 Å and 4 Zn at 2.63 Å."}, "B": {"r2SCAN_energy_eV": 1.39, "is": "Ru on a site of Zn, with a displaced Zn atom 2.5 Å from it. Nearest to the guest are 4 S at 2.29 to 2.45 Å and 1 Zn at 2.47 Å."}, "C": {"r2SCAN_energy_eV": 1.54, "is": "Ru 0.4 Å from a site of Zn, with a displaced Zn atom 2.6 Å from it. Nearest to the guest are 4 S at 2.29 to 2.39 Å and 1 Zn at 2.58 Å."}, "D": {"r2SCAN_energy_eV": 1.64, "is": "Ru between the sites. Nearest to the guest are 1 S at 2.14 Å, 3 S at 2.44 to 2.45 Å and 3 Zn at 2.62 Å."}, "E": {"r2SCAN_energy_eV": 1.66, "is": "Ru between the sites. Nearest to the guest are 4 S at 2.17 to 2.49 Å and 2 Zn at 2.53 to 2.54 Å."}}, "hops": [{"hop": 1, "between": ["A", "C"], "largest_moves": "Zn by 2.5 Å and Ru by 2.2 Å", "r2SCAN_energies_along_it_eV": [0.0, 0.31, 1.09, 1.79, 2.14, 2.04, 1.78, 1.53], "is_the_highest": true, "its_moments_or_occupations_change_on_the_way": true}, {"hop": 2, "between": ["C", "C"], "largest_moves": "Ru by 0.6 Å, S by 0.5 Å and S by 0.5 Å", "r2SCAN_energies_along_it_eV": [1.53, 1.59, 1.77, 1.6, 1.54]}], "a_sequence_of_hops_that_repeats": [1, 2, 1], "at_the_highest_saddle": "Nearest to the guest are 3 S at 2.22 to 2.23 Å and 1 Zn at 2.40 Å."}, "other_spins_with_energies_over_this_lowest_form": [{"unpaired_electrons": 2, "lowest_form_eV": {"r2SCAN_in_the_smaller_cell": 0.84}, "top_of_its_path_eV": {"r2SCAN_in_the_smaller_cell": 1.8}}, {"unpaired_electrons": 4, "lowest_form_eV": {"r2SCAN": 1.07, "HSE06": 1.2}, "top_of_its_path_eV": {"r2SCAN": 1.71, "HSE06": 1.87}}], "r2SCAN_as_relaxed_by_sites_in_the_supercell_eV": {"64": 2.18, "216": 2.14, "64, for the larger cell's form and saddle": 2.18}, "structures": {"about": "The cells are the host's r²SCAN ones. The atoms are those within 4.5 Å of the guest, in Å from it, as r²SCAN relaxed them. The saddle needn't lie beside the lowest form.", "space_group": "F-43m (216)", "conventional_cell_ang": [[5.389, 0.0, 0.0], [0.0, 5.389, 0.0], [0.0, 0.0, 5.389]], "supercell_ang": [[0.0, -16.167, 0.0], [-16.167, 0.0, 0.0], [0.0, 0.0, -16.167]], "lowest_form": ["Ru 0.00 0.00 0.00", "S 0.00 0.00 -2.58", "S 0.00 -2.58 0.00", "S 2.58 0.00 0.00", "S -2.58 0.00 0.00", "S 0.00 2.58 0.00", "S 0.00 0.00 2.58", "Zn 1.52 1.52 1.52", "Zn -1.52 1.52 -1.52", "Zn -1.52 -1.52 1.52", "Zn 1.52 -1.52 -1.52", "Zn 4.03 -1.37 1.37", "Zn 1.37 -4.03 1.37", "Zn 4.03 1.37 -1.37", "Zn 1.37 1.37 -4.03", "Zn 1.37 -1.37 4.03", "Zn -1.37 -1.37 -4.03", "Zn 1.37 4.03 -1.37", "Zn -1.37 -4.03 -1.37", "Zn -1.37 4.03 1.37", "Zn -1.37 1.37 4.03", "Zn -4.03 1.37 1.37", "Zn -4.03 -1.37 -1.37"], "highest_saddle": ["Ru 0.00 0.00 0.00", "S -1.75 1.01 -0.93", "S 0.89 0.98 1.79", "S 1.06 -1.66 -1.05", "Zn -0.97 -2.14 0.47", "Zn 2.27 2.38 0.45", "Zn -0.42 2.41 -2.28", "Zn 2.38 -0.20 -2.37", "S -2.24 -2.08 2.26", "S 0.90 1.04 -3.62", "S 3.63 1.04 -0.87", "S 0.89 3.71 -0.87", "Zn 2.31 -3.11 0.56", "Zn -0.50 -3.10 -2.36", "Zn -3.23 -0.43 -2.21", "Zn 2.23 -0.45 3.25", "Zn -3.22 2.35 0.57", "Zn -0.56 2.35 3.24", "S -1.83 -1.68 -3.57", "S 3.57 -1.69 1.84", "S -1.81 3.67 1.83"]}, "notes_on_the_results": {"doubts": ["If the spin changes on the way, to 2 unpaired electrons, the barrier in r²SCAN in the smaller cell could be as low as 1.80 eV. The crossing between the spins wasn't calculated.", "If the spin changes on the way, to 4 unpaired electrons, the barrier in r²SCAN could be as low as 1.71 eV. The crossing between the spins wasn't calculated.", "If the spin changes on the way, to 4 unpaired electrons, the barrier in HSE06 could be as low as 1.87 eV. The crossing between the spins wasn't calculated."]}, "warnings_in_any_run_including_those_set_aside": {"cutoff_below_recommended": "The cutoff of 420 eV is below the recommended 500 eV.", "changed_orbitals": "An atom's p, d or f electrons moved to other orbitals or atoms between two SCF runs.", "neb_electronic_states": "The barrier may be based on energies from two different electronic states.", "neb_end_point": "The last end point is at least 0.518 eV higher than another geometry on the same side of the energy maximum, so the barrier from this end point is underestimated.", "changed_spin": "The magnetic moment of an atom or the cell changed by 0.2 Bohr magnetons between two SCF runs.", "band_order_not_read": "Two electronic states cross at the path's highest point.", "lost_moment": "An atom or the cell lost its initial magnetic moment."}, "run_times": ["a first look at one charge, with several r²SCAN relaxations side by side, in our DFT code (65 atoms): 1,133 s on 16 vCPUs (AMD EPYC).", "a stretch of the search, which is many r²SCAN relaxations and elastic bands, in our DFT code, 24 runs (65 to 217 atoms): 865 to 8,397 s each on 16 vCPUs (AMD EPYC).", "r²SCAN single point, in our DFT code, 12 runs (65 atoms): 26 to 108 s each on 16 vCPUs (AMD EPYC).", "r²SCAN single point, at the higher cutoff and on the finer mesh, in our DFT code, 6 runs (217 atoms): 374 to 710 s each on 16 vCPUs (AMD EPYC).", "relaxations in r²SCAN and then in HSE06, in our DFT code, 3 runs (65 atoms): 200 to 667 s each on 16 vCPUs (AMD EPYC).", "elastic bands in r²SCAN and then in HSE06, with their ends' relaxations, in our DFT code, 3 runs (65 atoms): 1,331 to 1,649 s each on 16 vCPUs (AMD EPYC).", "elastic bands in r²SCAN and then in HSE06, with their ends' relaxations, in our DFT code, 5 runs (65 atoms): 1,008 to 3,150 s each on 32 vCPUs (AMD EPYC, Intel Xeon).", "HSE06 single point, in our DFT code, 2 runs (65 atoms): 160 to 440 s each on 16 vCPUs (AMD EPYC).", "r²SCAN single points that test a closed shell against spin-polarised states, in our DFT code (217 atoms): 819 s on 16 vCPUs (AMD EPYC).", "r²SCAN and HSE06 single points that test a closed shell against spin-polarised states, in our DFT code, 2 runs (65 atoms): 988 to 1,260 s each on 16 vCPUs (AMD EPYC).", "a stretch of the search, which is many r²SCAN relaxations and elastic bands, in our DFT code, 2 runs (217 atoms): 1,671 to 7,856 s each on 32 vCPUs (AMD EPYC).", "r²SCAN single point, at the higher cutoff and on the finer mesh, in our DFT code, 2 runs (217 atoms): 406 to 1,037 s each on 32 vCPUs (AMD EPYC, Intel Xeon)."]}